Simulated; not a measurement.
{"formula": "Sr3La4O9", "space_group": "Cc", "property": "surface energy and band edges", "of": {"face": "(1 1 -1)", "terminations": ["LaO (out of LaO2), with O at 0.21 Å beneath it as cut", "O (out of LaO2), with SrLaO at 0.43 Å beneath it as cut"]}, "method": {"name": "r²SCAN on a slab", "program": "dft"}, "notes": ["The cut shares one plane's atoms unevenly between the two sides, and a face that ends in a whole plane can have very different values.", "The slab's two sides differ, so its energy and stress are their means, and any pair of numbers is in the order of the terminations.", "The slab is bare and stoichiometric. A learned potential (PET-OMat) chose its cut.", "The remaining notes are on the crystal's structure and ground state.", "The gap in r²SCAN is typically 20 to 30% too narrow, by our tests."], "caution": "Some of these results are doubtful; see the notes after them.", "structure": {"cell": {"a": 11.781, "b": 7.293, "c": 13.427, "beta": 115.21}, "sites": [["Sr", "4a", 0, 0.0652, 0], ["Sr", "4a", 0.0964, 0.1603, 0.276], ["Sr", "4a", 0.1809, 0.4188, 0.9453], ["La", "4a", 0.0961, 0.3593, 0.6592], ["La", "4a", 0.3056, 0.1249, 0.5674], ["La", "4a", 0.3541, 0.3124, 0.225], ["La", "4a", 0.376, 0.1292, 0.863], ["O", "4a", 0.0643, 0.1377, 0.847], ["O", "4a", 0.0927, 0.2656, 0.4725], ["O", "4a", 0.1281, 0.3467, 0.1071], ["O", "4a", 0.1983, 0.0576, 0.682], ["O", "4a", 0.2924, 0.4299, 0.8196], ["O", "4a", 0.3316, 0.1756, 0.3971], ["O", "4a", 0.3696, 0.1863, 0.0443], ["O", "4a", 0.3823, 0.4195, 0.622], ["O", "4a", 0.481, 0.0244, 0.7516]], "relaxed_in": "r²SCAN", "starting_structure": "a calculated one from the Materials Project", "slab": {"atoms": 96, "thickness_A": 18.0, "surface_cell": {"a": 6.93, "b": 12.68, "gamma": 82.0}}}, "values": {"mean_surface_energy_J_per_m2": null, "ionisation_energy_eV": null, "electron_affinity_eV": null}, "ground_state": {"method": "r²SCAN", "program": "dft", "energy_above_hull_meV_per_atom": 38, "magnetic_order": "none"}, "notes_on_the_results": {"notes": ["As cut, the slab has an electric field inside, from a polar cut or from charge that passes between its sides, and it wasn't relaxed. Another termination of this face needn't have one. Such a field tilts a slab's levels, and makes its energy depend on its thickness. So its figures are unreliable, and none is given as a value.", "The cut breaks 11.5 La–O (2.37 to 3.17 Å) and 9.2 Sr–O (2.47 to 2.74 Å) bonds per nm², besides 1.1 Sr–O (3.34 Å) contacts, for the two new faces together."], "on_the_method": {"known_error": "None applies, since it gives no value."}}, "run_times": {"this_property": ["The learned potential PET-OMat, first guess at the structure, which DFT may not use (32 atoms): 9 s on 4 vCPUs (AMD EPYC).", "The learned potential PET-OMat, screening and relaxations of candidate slabs, 6 runs: from 64 s (at most 128 atoms, 1 face) to 8.4 min (at most 128 atoms, 17 faces) on 16 vCPUs, summing to 21 min.", "r²SCAN single point, 31 runs: from 17 s (64 atoms, 12 k-points) to 13 min (128 atoms, 40 k-points, cell with vacuum) on 16 vCPUs, summing to 2.1 h.", "r²SCAN single point, 5 runs (32 atoms): from 23 s (24 k-points) to 71 s (30 k-points) on 4 vCPUs, summing to 3.0 min.", "r²SCAN single point, 3 runs (cell with vacuum): from 8.9 min (128 atoms, 40 k-points) to 17 min (192 atoms, 24 k-points) on 32 vCPUs (Intel Xeon), summing to 42 min.", "r²SCAN relaxation in a fixed cell, 6 runs (cell with vacuum): from 82 s (96 atoms, 3 k-points, 7 steps) to 5.7 min (160 atoms, 3 k-points, 8 steps) on 16 vCPUs (Intel Xeon), summing to 21 min.", "r²SCAN single point with band energies, 3 runs (bands at 17 k-points, cell with vacuum): from 9.2 min (160 atoms, 6 k-points) to 12 min (128 atoms, 15 k-points) on 16 vCPUs (Intel Xeon), summing to 32 min.", "r²SCAN single point with band energies (32 atoms, 15 k-points, bands at 1 k-point): 20 s on 4 vCPUs (Intel Xeon).", "HSE06 single point with band energies (32 atoms, 15 k-points, bands at 1 k-point): 32 s on 16 vCPUs (Intel Xeon).", "HSE06 single point, 2 runs (cell with vacuum): 3.6 min (96 atoms, 2 k-points) and 4.8 min (64 atoms, 6 k-points) on 16 vCPUs (Intel Xeon).", "Together these used 78 vCPU-hours.", "These runs were for 11 cuts of its faces together."]}}